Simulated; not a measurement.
{"material": "amorphous Pb₅₀Zr₅₀ oxide", "nominal_atomic_percent": {"O": 60.0, "Pb": 20.0, "Zr": 20.0}, "how_its_cells_were_made": "The learned potential PET-MAD-S 1.6 cooled 6 melts of about 100 atoms (starting temperature 3700 to 4400 K) at 82 to 97 K/ps, with its pressure corrected to DFT's, to 45% of their starting temperature, and then to 300 K in a few ps. VASP, in r²SCAN+rVV10 without spin, then relaxed each glass's atoms and volume at 0 K. Springs kept the hot anions from pairing. So fast a quench leaves more disorder than a real glass has, and the composition may really crystallise or unmix.", "cell": "Number 5 of 6. One cell's values scatter about the glass's.", "atoms_in_the_cell": {"O": 60, "Pb": 20, "Zr": 20}, "structure": {"method": "A learned potential's quench, last relaxed in r²SCAN+rVV10 by our DFT code.", "cubic_cell_side_angstrom": 11.942, "positions_angstrom": {"O": [[6.31, 2.64, 11.48], [2.43, 4.14, 10.12], [0.61, 11.1, 0.8], [0.37, 4.35, 6.41], [4.45, 3.44, 1.3], [8.87, 2.18, 9.15], [1.11, 6.11, 8.71], [5.2, 5.09, 9.76], [11.25, 1.18, 1.98], [10.89, 9.01, 9.23], [8.07, 2.47, 2.96], [8.35, 5.28, 2.42], [7.78, 9.0, 2.19], [10.82, 6.77, 1.7], [11.14, 9.33, 3.18], [3.92, 11.88, 3.5], [1.99, 10.2, 8.69], [8.72, 7.39, 0.33], [9.19, 7.46, 3.77], [6.14, 4.29, 3.36], [9.9, 10.05, 0.58], [2.01, 2.52, 1.03], [8.52, 3.32, 0.37], [9.13, 11.65, 10.53], [10.75, 0.42, 7.82], [11.71, 6.68, 4.13], [11.27, 3.91, 9.03], [11.22, 10.27, 5.97], [8.79, 0.74, 0.93], [6.31, 4.43, 6.01], [6.34, 6.98, 3.27], [1.03, 1.99, 8.62], [9.19, 5.09, 5.09], [4.01, 2.94, 4.05], [11.44, 7.49, 6.56], [6.1, 11.0, 0.87], [4.5, 0.89, 6.19], [6.93, 7.29, 5.71], [8.75, 9.53, 5.25], [1.53, 4.88, 2.79], [5.59, 10.24, 7.1], [10.97, 4.14, 1.46], [6.22, 5.29, 0.47], [3.25, 7.69, 10.15], [5.88, 8.03, 9.31], [1.71, 1.76, 3.48], [11.66, 11.55, 10.22], [8.4, 10.91, 7.79], [0.54, 6.46, 11.73], [10.85, 3.42, 3.74], [3.12, 4.06, 7.22], [2.86, 10.1, 5.87], [3.58, 0.23, 0.81], [10.55, 1.88, 11.27], [5.83, 1.51, 1.88], [5.81, 8.03, 0.34], [4.0, 1.9, 10.66], [3.59, 5.71, 11.88], [6.61, 0.26, 10.35], [5.72, 9.95, 4.09]], "Pb": [[6.11, 2.48, 4.87], [10.29, 5.49, 11.68], [4.31, 10.15, 1.97], [0.88, 9.55, 10.53], [4.84, 5.43, 7.43], [7.28, 8.64, 7.66], [7.41, 0.02, 2.59], [9.49, 11.65, 5.87], [4.01, 5.11, 2.76], [1.07, 7.03, 2.07], [10.36, 3.37, 5.95], [7.48, 9.73, 11.48], [10.84, 6.81, 8.52], [0.64, 11.37, 2.97], [1.94, 1.12, 11.17], [3.53, 8.84, 7.88], [2.67, 2.25, 5.77], [6.53, 0.32, 8.04], [1.25, 6.26, 5.76], [1.13, 11.4, 6.99]], "Zr": [[7.12, 6.83, 1.39], [10.97, 1.98, 9.27], [7.28, 5.57, 4.6], [5.34, 0.84, 11.82], [0.7, 3.14, 2.4], [10.74, 11.85, 0.17], [2.03, 6.12, 10.56], [4.48, 11.01, 5.39], [6.75, 3.5, 1.52], [10.09, 10.83, 9.0], [9.68, 2.5, 1.84], [4.35, 3.88, 11.15], [1.32, 3.94, 8.33], [9.75, 8.54, 1.84], [5.06, 6.97, 10.75], [7.25, 8.66, 4.17], [8.26, 1.69, 10.91], [3.53, 1.69, 2.41], [10.62, 8.53, 4.99], [10.23, 5.47, 3.27]]}}, "density": {"method": "The volume that VASP's r²SCAN+rVV10 gave after the learned potential's quench.", "known_error": "It was 4% from the measured density (root mean square) in 45 oxide glasses and dense films.", "g_per_cm3": 6.76}, "thermal_conductivity": {"method": "Calculated by the harmonic theory of Allen and Feldman, in r²SCAN+rVV10 without spin, by our plane-wave PAW DFT code. That relaxed the cell's atoms again at its volume, to 0.003 eV/Å, and found its force constants by perturbation theory, at 500 eV and Γ. They were interpolated to 4×4×4 wavevectors, with the long-ranged forces of the Born charges. A mode's diffusivity sums its couplings to the others by the heat flux, and we gave that sum's delta function a Gaussian's standard deviation of 0.9 meV, which is four spacings of the lower half of the modes. The modes have Bose–Einstein statistics, and the structure is frozen at every temperature. Anharmonicity, the long free paths of sound waves, any electrons' heat and a film's interfaces are left out.", "known_error": "It usually reads low, and it failed its check on films. For about 55 bulk oxide glasses at room temperature, it gave a median 0.8 of the measured value, and 0.65 to 1.1 for eight in ten. About a quarter of those were measured as diffusivities, which we multiplied by our own heat capacities. For 19 oxide and nitride films the median was 0.8 too, but that range was 0.5 to 1.6, and it predicted the changes between one laboratory's films no better than assuming none. In–Zn and In–Ga–Zn oxides read 0.45 to 0.75, and no oxide of Hf or Zr could be checked. Other temperatures are nearly unchecked, and the cold values can be much lower still, as Si₃N₄'s was at 100 K.", "at_300_k_w_per_m_k": 0.516, "along_x_y_and_z_at_300_k_w_per_m_k": [0.564, 0.494, 0.489], "by_temperature_w_per_m_k": {"100 K": 0.265, "150 K": 0.361, "200 K": 0.432, "250 K": 0.481, "300 K": 0.516, "400 K": 0.557, "500 K": 0.579, "600 K": 0.592}}, "dielectric_response": {"method": "Perturbation theory in r²SCAN+rVV10 by our DFT code, on a shifted 2×2×2 mesh, with the ions' part from the harmonic modes at Γ. One soft mode can dominate that part in a cell.", "known_error": "These weren't themselves checked against measurements. In 356 oxide cells both constants were a median 2% above those of a method in VASP, whose static constant erred by about 25% against measured oxides. That one was 1.6 to 1.8 times too high for five of nine films with much La or Zr, and only 0.4 to 0.6 of the four highest measured constants, those of Nb₂O₅, SrTa₂O₆, LaLuO₃ and a bismuth borate.", "electronic_dielectric_constant": 4.69, "static_dielectric_constant": 22.3, "mean_born_charges_e": {"O": -2.59, "Pb": 2.94, "Zr": 4.82}}, "run_times": ["r²SCAN+rVV10 relaxation, perturbation theory with a field and Allen–Feldman sums in our DFT code (100 atoms): 855 s on 16 vCPUs (AMD EPYC)."]}